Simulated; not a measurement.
{"formula": "C10H12IN3O6S", "space_group": "P2_1/m", "property": "refractive index and optical absorption", "method": {"name": "r²SCAN+rVV10 by independent particles, moved to HSE06's gap, without excitons, local fields, phonons or spin–orbit coupling", "program": "dft", "known_error": "In our tests on three crystals of molecules or rare-gas atoms the refractive index was 6 to 9% too high, partly because their relaxed cells are denser than the measured ones."}, "notes": ["Local fields, which are strong in a molecule or a molecular ion, would lower the index most along its bonds, and can halve the birefringence, though they hardly changed a carbonate's. If p, d or f levels of I form a band edge, spin–orbit coupling mixes them, which can brighten a weak or forbidden transition, though not one that parity forbids, and can shrink the spread between polarisations.", "The onsets rest on HSE06's gap, which is too narrow in such crystals, and leave out excitons, which lower a real edge and so take back much of that error, or reverse it. In our two tests, that gap lay 0.3 and 0.4 eV above the measured edge of absorption.", "Coordinates of k are in the reciprocal axes of the conventional cell.", "The remaining notes are on the crystal's structure and ground state.", "In a crystal of molecules, the gap in r²SCAN+rVV10 was typically 35 to 45% narrower than by G₀W₀ in our tests."], "values": {"refractive_index_at_long_wavelengths": 1.85, "electronic_permittivity": 3.41, "refractive_index_at_589_nm": 1.93, "refractive_index_at_589_nm_by_polarisation": {"along b": 1.64, "at 36° from a": 1.96, "at 18° from c": 2.15}, "birefringence_at_long_wavelengths": 0.416, "birefringence_at_589_nm": 0.513, "abbe_number": 12, "onset_of_direct_absorption_at_1_per_μm_eV": 3.08, "onset_above_band_gap_eV": 0.04, "onset_of_direct_absorption_at_10_per_μm_eV": 3.15, "direct_absorption_at_589_nm_per_μm": 0, "efficiency_of_an_ideal_solar_cell_0.5_μm_thick_by_direct_absorption_percent": 3.8}, "structure": {"cell": {"a": 9.737, "b": 7.145, "c": 9.957, "beta": 108.21}, "sites": [["C", "2e", 0.0106, 0.25, 0.1163], ["C", "2e", 0.3061, 0.25, 0.871], ["C", "2e", 0.3132, 0.25, 0.7356], ["C", "2e", 0.4323, 0.25, 0.9886], ["C", "2e", 0.4496, 0.25, 0.7125], ["C", "2e", 0.4693, 0.25, 0.5781], ["C", "2e", 0.5693, 0.25, 0.9738], ["C", "2e", 0.575, 0.25, 0.8322], ["C", "2e", 0.6058, 0.25, 0.5653], ["C", "2e", 0.7253, 0.25, 0.6868], ["H", "2e", 0.2013, 0.25, 0.8877], ["H", "2e", 0.3743, 0.25, 0.4854], ["H", "2e", 0.6243, 0.25, 0.4637], ["H", "2e", 0.7077, 0.25, 0.1763], ["H", "2e", 0.802, 0.25, 0.9003], ["H", "2e", 0.8354, 0.25, 0.6834], ["H", "4f", 0.0109, 0.5317, 0.13], ["H", "4f", 0.0461, 0.0834, 0.2931], ["H", "4f", 0.1778, 0.6389, 0.6012], ["O", "2e", 0.0346, 0.25, 0.6531], ["O", "2e", 0.6969, 0.25, 0.0718], ["O", "2e", 0.7896, 0.25, 0.3402], ["O", "2e", 0.9808, 0.25, 0.9823], ["O", "4f", 0.1573, 0.0811, 0.5091], ["N", "2e", 0.7073, 0.25, 0.8133], ["N", "4f", 0.0271, 0.0885, 0.1873], ["S", "2e", 0.1505, 0.25, 0.5907], ["I", "2e", 0.4032, 0.25, 0.1872]], "relaxed_in": "r²SCAN+rVV10", "starting_structure": "a measured one from the Crystallography Open Database"}, "ground_state": {"method": "r²SCAN+rVV10", "program": "dft", "energy_above_hull_meV_per_atom": 180, "magnetic_order": "none"}, "notes_on_the_results": {"notes": ["Every transition is moved up by 0.70 eV, which makes the least direct gap 3.04 eV, as in HSE06. That is also its band gap.", "The transition across r²SCAN+rVV10's least direct gap, at the zone-boundary point k = (0.5, 0, 0), is forbidden or nearly so: its Kane energy 2|p|²/m is under 0.01 eV. The first transition at that point whose mean Kane energy is 1 eV or more lies 1.31 eV higher.", "Some polarisation reaches 1 per μm at 3.06 eV, and at 3.87 eV all of them do, a spread of 0.81 eV. The first polarisation lies at 14° from a and the last along b, 90° apart.", "Up to 10 eV, the mean ε₂, smoothed by 0.1 eV, has 8 peaks, of which the lowest in energy and the most prominent are 1.5 at 3.2 eV, 4.5 at 4.4 eV, 3.2 at 5.4 eV and 2.3 at 8.4 eV.", "Sunlight (AM1.5G) offers 1.7 mA/cm² above the band gap of 3.04 eV, of which a film 500 nm thick on a mirror, with no reflection at its front, absorbs 1.5. With only the radiative loss of a perfect absorber with that gap, a film's efficiency would be 3.8%."]}, "run_times": {"this_property": ["HSE06 single point with band energies (66 atoms, 18 k-points, bands at 6 k-points): 51 s on 32 vCPUs (Intel Xeon).", "r²SCAN+rVV10 single point with independent-particle optics (66 atoms, 24 k-points, 285 bands, k·p interpolation between the k-points): 77 s on 16 vCPUs (Intel Xeon).", "r²SCAN+rVV10 single point with independent-particle optics (66 atoms, 24 k-points, 1 k-point for the optics, 86 empty bands): 34 s on 16 vCPUs (Intel Xeon).", "Together these used 57 vCPU-minutes."]}}